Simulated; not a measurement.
{"material": "MgEr on Cd₂SeTe(001)", "family": "metallic compounds on III–V and II–VI semiconductors", "design": {"semiconductor": "Cd2SeTe", "face": "(001)", "contact": "MgEr"}, "name": "MgEr on Cd₂SeTe(001)", "semiconductor": "Cd2SeTe", "semiconductor_face": "(001)", "contact": "MgEr", "contact_structure": "relaxed from COD 1524576", "contact_space_group": "Pm-3m", "spin": "none, so any magnetic order is left out", "terminating_element": null, "segregated_element": null, "method": "Periodic cells of alternating semiconductor and contact, each with two interfaces and its own orientation of the contact, which takes the strain. The learned potential PET-MAD chose each cell's endings and arrangement. Our DFT code then relaxed all but the semiconductor's middle in r²SCAN (with that build's own PAW datasets, at 510 eV). That build's own runs of the bulk crystals set its energies and levels against tables of the crystals' lattices, energies of formation and HSE06 band edges. A barrier joins r²SCAN's Fermi level to the bulk's HSE06 band edges through the electrostatic potential in that middle, with spin–orbit coupling in the valence edge. It and the interface energy are means of the cell's two interfaces. The interface energy is against the bulk semiconductor and the strained contact, whose strain energy is the learned potential's, at the chemical potentials given, which are in the middle of any range that is left free, and against the pure element for any added atoms. That with no reservoir has each cell at the potentials that favour it least, of those that the two crystals allow with the difference between the two mixed elements held as given. A relaxation has settled once its forces are under 0.12 eV/Å and the next step promises under 0.03 eV, or once they are under 0.35 eV/Å and two steps have gained under 0.03 eV.", "check_against_measurements": {"summary": "This method failed its comparison with measurements on such contacts. Against 47 published barriers of cleanly laid contacts on III–V crystals, nearly all pure metals and two on an antimony-covered face, it was 0.30 eV off (root mean square), and 0.19 eV too low on average. The difference between two contacts on one crystal was 0.22 eV off, which is worse than the 0.17 eV of predicting none, though the difference between two semiconductors under one metal did beat that. These compounds, the ordered alloys and interface energies are unchecked. So these values are this method's, and aren't known to be a real contact's.", "properties": {}}, "notes": ["the 4f electrons of Er are held in the core, as for a trivalent atom", "every interface is clean and at 0 K; the search lets the outer 3 to 4 Å of each crystal mix, which for a reactive metal can take up most or all of the contact, as that may be only 11 Å thick", "the search is short and can miss the lowest arrangement, and the barriers have no image lowering or band bending", "the k-mesh is shifted to leave out the zone's centre, so states at a band's very edge aren't sampled; a negative barrier means that the Fermi level lies in the band, and its size is rough", "VASP supplied the band edges' small steps from the k-mesh to the true extrema, and the spin–orbit shift", "the learned potential was given Y in place of Er", "the two mixed elements' chemical potentials differ as the energies of formation of CdSe and CdTe do, or as nearly as the contact allows", "Cd₂SeTe is an ordered crystal, which stands for the alloy with equal parts", "a parent compound's calculated gap is 0.2 to 0.4 eV too narrow, so this crystal's is probably narrower than the real alloy's", "the comparison with measurements above has no II–VI crystal; in a separate one, electron barriers on ZnS, ZnTe and CdTe were nearly 0.4 eV too low"], "caution": "Some of these results are doubtful; see the notes after them.", "electron_barrier_eV": -0.36, "hole_barrier_eV": 1.46, "hse06_band_gap_eV": 1.1, "interface_energy_J_per_m2": null, "interface_energy_with_no_reservoir_J_per_m2": null, "values_are": "means over the cells", "cells_without_a_result": 0, "barrier_standard_error_eV": 0.08, "barrier_standard_error_is": "from the 0.14 eV by which such a contact's cells usually scatter", "chemical_potentials_against_the_elements_eV": {"Cd": -0.55, "Se": -0.95, "Te": -0.55, "Mg": -0.08, "Er": -0.08}, "cells": [{"contact_face": "(100)", "contact_strains_percent": [-5.4, -5.4], "area_angstrom2": 101.3, "formula": "Cd45Er32Mg24Se27Te27", "electron_barrier_eV": -0.33, "hole_barrier_eV": 1.43, "interface_energy_J_per_m2": null, "rough_electron_barriers_at_the_semiconductors_upper_and_lower_faces_from_the_field_in_its_middle_eV": [-0.22, -0.45], "depth_of_the_deepest_atom_whose_bonding_differs_from_the_bulks_angstrom": 4.7, "k_mesh": [4, 4, 1], "largest_force_eV_per_angstrom": 0.072, "relaxation_settled": true, "thickest_mixed_layer_angstrom": 7.8, "contact_atoms": 56, "contact_atoms_over_3.6_angstrom_from_the_semiconductors": 19, "structure_from_the_learned_potential": {"lattice_angstrom": [[-9.0, 4.501, 0.0], [-4.5, -9.002, 0.0], [-0.302, 5.042, 45.914]], "species": ["Mg", "Mg", "Mg", "Mg", "Mg", "Mg", "Mg", "Mg", "Se", "Se", "Cd", "Cd", "Er", "Er", "Se", "Se", "Er", "Er", "Se", "Er", "Cd", "Te", "Te", "Er", "Er", "Te", "Se", "Cd", "Te", "Te", "Cd", "Te", "Cd", "Er", "Cd", "Cd", "Cd", "Cd", "Se", "Se", "Se", "Se", "Se", "Cd", "Cd", "Cd", "Cd", "Cd", "Te", "Te", "Te", "Te", "Te", "Cd", "Cd", "Cd", "Cd", "Cd", "Se", "Se", "Se", "Se", "Se", "Cd", "Cd", "Cd", "Cd", "Cd", "Te", "Te", "Te", "Te", "Te", "Cd", "Cd", "Cd", "Cd", "Cd", "Se", "Se", "Se", "Se", "Se", "Cd", "Cd", "Cd", "Cd", "Cd", "Te", "Te", "Te", "Te", "Te", "Cd", "Cd", "Cd", "Cd", "Cd", "Se", "Se", "Se", "Se", "Se", "Cd", "Cd", "Er", "Er", "Cd", "Te", "Te", "Cd", "Te", "Er", "Se", "Te", "Te", "Er", "Er", "Er", "Er", "Er", "Te", "Cd", "Mg", "Mg", "Mg", "Mg", "Mg", "Mg", "Mg", "Mg", "Er", "Er", "Er", "Er", "Er", "Er", "Er", "Er", "Mg", "Mg", "Mg", "Mg", "Mg", "Mg", "Mg", "Mg", "Er", "Er", "Er", "Er", "Er", "Er", "Er", "Er"], "cartesian_positions_angstrom": [[-4.64, 1.414, -18.526], [-5.764, -6.688, -18.683], [-10.548, -4.769, -18.536], [-11.408, -1.153, -18.643], [-9.138, 3.205, -18.61], [-3.05, -2.592, -18.607], [-5.92, -3.52, -18.474], [-8.065, 0.238, -18.462], [-8.451, -3.142, -17.955], [-4.975, -0.956, -17.263], [-3.9, -8.019, -17.083], [-4.242, -5.158, -16.529], [-7.49, -5.333, -16.312], [-2.326, -0.1, -16.391], [-10.239, -5.688, -16.013], [-8.858, -0.038, -15.95], [-10.206, -2.613, -15.637], [-8.29, 2.652, -15.058], [-3.158, 1.609, -14.405], [-6.436, -0.882, -14.768], [-4.454, -3.527, -14.233], [-7.803, -3.432, -13.96], [-1.855, -1.614, -13.559], [-9.572, -5.828, -13.096], [-5.772, -7.759, -12.321], [-11.821, -3.766, -13.172], [-6.995, 1.184, -12.998], [-5.045, -1.678, -11.993], [-4.398, -5.133, -11.705], [-8.721, -2.103, -10.76], [-9.172, 2.168, -11.254], [-8.271, -6.966, -10.63], [-4.861, -9.006, -9.581], [-11.528, -2.27, -9.988], [-4.73, -3.364, -9.458], [-4.552, -0.522, -9.331], [-8.746, -4.468, -9.203], [-8.952, 0.33, -9.234], [-11.254, -4.396, -8.028], [-11.399, -0.117, -8.016], [-6.571, -4.466, -7.758], [-6.741, 0.055, -7.786], [-2.345, -0.066, -7.743], [-6.75, 2.25, -6.324], [-11.251, -2.25, -6.324], [-6.75, -6.751, -6.324], [-6.75, -2.25, -6.324], [-2.25, -2.25, -6.324], [-4.5, 2.25, -4.631], [-9.0, -2.25, -4.631], [-4.5, -6.751, -4.631], [-4.5, -2.25, -4.631], [-9.0, 2.25, -4.631], [-9.0, -4.501, -2.94], [-9.0, -0.0, -2.94], [-4.5, -4.501, -2.94], [-4.5, -0.0, -2.94], [0.0, 0.0, -2.94], [-11.251, -4.501, -1.47], [-11.251, -0.0, -1.47], [-6.75, -4.501, -1.47], [-6.75, -0.0, -1.47], [-2.25, -0.0, -1.47], [-6.75, 2.25, 0.0], [-11.251, -2.25, 0.0], [-6.75, -6.751, 0.0], [-6.75, -2.25, 0.0], [-2.25, -2.25, 0.0], [-4.5, 2.25, 1.693], [-9.0, -2.25, 1.693], [-4.5, -6.751, 1.693], [-4.5, -2.25, 1.693], [-9.0, 2.25, 1.693], [-9.0, -4.501, 3.384], [-9.0, -0.0, 3.384], [-4.5, -4.501, 3.384], [-4.5, -0.0, 3.384], [0.0, 0.0, 3.384], [-11.251, -4.501, 4.854], [-11.251, -0.0, 4.854], [-6.75, -4.501, 4.854], [-6.75, -0.0, 4.854], [-2.25, -0.0, 4.854], [-6.75, 2.25, 6.324], [-11.251, -2.25, 6.324], [-6.75, -6.751, 6.324], [-6.75, -2.25, 6.324], [-2.25, -2.25, 6.324], [-4.486, 2.179, 8.041], [-8.993, -2.31, 8.079], [-4.498, -6.709, 7.999], [-4.501, -2.168, 8.064], [-9.022, 2.203, 7.994], [-13.436, -4.517, 9.568], [-4.39, -4.445, 9.644], [-9.127, -0.022, 9.698], [-4.53, 0.036, 9.852], [-8.93, -4.617, 9.744], [-6.894, 0.047, 11.167], [-11.261, -4.365, 11.01], [-2.131, -0.109, 11.313], [-2.29, -4.295, 11.347], [-6.55, -4.861, 11.194], [-6.878, -2.424, 11.993], [-11.98, -2.171, 12.556], [-2.2, -2.175, 13.205], [-6.183, -7.039, 13.159], [-8.085, 4.069, 13.366], [-9.087, -6.444, 13.452], [-9.226, -2.278, 13.749], [-7.41, 1.162, 13.672], [-5.132, -1.644, 14.128], [-8.156, -4.449, 15.45], [-10.551, 0.489, 15.609], [-5.258, -5.404, 15.61], [-2.161, -0.106, 15.652], [-11.527, -2.2, 15.842], [-5.017, 0.988, 15.984], [-8.809, 2.64, 16.119], [-7.919, -0.906, 16.171], [-3.884, -2.77, 16.597], [-10.655, -5.106, 17.084], [-6.711, -3.477, 17.93], [-10.398, 0.318, 18.423], [-9.392, -2.721, 18.508], [-2.527, -0.35, 18.579], [-7.159, 1.433, 18.625], [-4.702, -5.466, 18.577], [-5.672, -1.062, 18.615], [-7.968, -6.246, 18.626], [-12.895, -3.898, 18.744], [-11.544, -1.716, 20.888], [-8.174, -0.607, 20.849], [-9.405, 2.681, 20.662], [-10.454, -5.111, 20.664], [-7.074, -3.974, 20.849], [-3.75, -2.869, 20.527], [-4.734, 0.642, 21.009], [-5.912, -7.37, 21.067], [-4.822, -4.943, 22.928], [-10.454, 0.613, 22.958], [-2.506, -0.832, 22.926], [-12.596, -4.185, 22.924], [-9.28, -2.899, 22.992], [-5.953, -1.78, 22.948], [-7.15, 1.761, 22.999], [-8.27, -6.024, 23.002], [-11.638, -1.77, 24.952], [-8.262, -0.52, 25.205], [-9.3, 2.779, 25.281], [-10.37, -5.034, 25.299], [-7.055, -3.943, 25.172], [-3.746, -2.896, 25.119], [-4.766, 0.524, 24.891], [-5.928, -7.394, 24.896]]}, "structure_relaxed_in_r2scan": {"lattice_angstrom": [[-9.0, 4.501, 0.0], [-4.5, -9.002, 0.0], [-0.267, 5.097, 45.697]], "species": ["Mg", "Mg", "Mg", "Mg", "Mg", "Mg", "Mg", "Mg", "Se", "Se", "Cd", "Cd", "Er", "Er", "Se", "Se", "Er", "Er", "Se", "Er", "Cd", "Te", "Te", "Er", "Er", "Te", "Se", "Cd", "Te", "Te", "Cd", "Te", "Cd", "Er", "Cd", "Cd", "Cd", "Cd", "Se", "Se", "Se", "Se", "Se", "Cd", "Cd", "Cd", "Cd", "Cd", "Te", "Te", "Te", "Te", "Te", "Cd", "Cd", "Cd", "Cd", "Cd", "Se", "Se", "Se", "Se", "Se", "Cd", "Cd", "Cd", "Cd", "Cd", "Te", "Te", "Te", "Te", "Te", "Cd", "Cd", "Cd", "Cd", "Cd", "Se", "Se", "Se", "Se", "Se", "Cd", "Cd", "Cd", "Cd", "Cd", "Te", "Te", "Te", "Te", "Te", "Cd", "Cd", "Cd", "Cd", "Cd", "Se", "Se", "Se", "Se", "Se", "Cd", "Cd", "Er", "Er", "Cd", "Te", "Te", "Cd", "Te", "Er", "Se", "Te", "Te", "Er", "Er", "Er", "Er", "Er", "Te", "Cd", "Mg", "Mg", "Mg", "Mg", "Mg", "Mg", "Mg", "Mg", "Er", "Er", "Er", "Er", "Er", "Er", "Er", "Er", "Mg", "Mg", "Mg", "Mg", "Mg", "Mg", "Mg", "Mg", "Er", "Er", "Er", "Er", "Er", "Er", "Er", "Er"], "cartesian_positions_angstrom": [[-4.592, 1.42, -18.506], [-5.928, -6.711, -18.709], [-10.491, -4.792, -18.538], [-11.357, -1.16, -18.652], [-9.192, 3.176, -18.6], [-3.145, -2.573, -18.553], [-6.116, -3.549, -18.577], [-8.226, 0.216, -18.407], [-8.544, -2.95, -17.812], [-4.871, -0.878, -17.1], [-3.875, -8.013, -17.221], [-4.337, -5.189, -16.678], [-7.555, -5.184, -16.299], [-2.253, -0.015, -16.35], [-10.246, -5.751, -16.021], [-8.942, 0.005, -15.864], [-10.343, -2.569, -15.587], [-8.286, 2.655, -15.025], [-2.822, 1.846, -14.406], [-6.558, -0.957, -14.8], [-4.536, -3.599, -14.367], [-7.948, -3.392, -13.913], [-1.84, -1.567, -13.507], [-9.512, -5.91, -13.178], [-5.719, -7.764, -12.253], [-11.78, -3.831, -13.061], [-6.927, 1.146, -13.045], [-5.079, -1.763, -12.054], [-4.38, -5.117, -11.671], [-8.752, -2.095, -10.69], [-9.076, 2.155, -11.265], [-8.286, -6.968, -10.646], [-4.855, -9.023, -9.512], [-11.542, -2.302, -9.97], [-4.699, -3.361, -9.417], [-4.548, -0.526, -9.352], [-8.741, -4.484, -9.191], [-8.949, 0.34, -9.204], [-11.251, -4.409, -7.996], [-11.416, -0.119, -8.0], [-6.566, -4.475, -7.726], [-6.722, 0.052, -7.756], [-2.351, -0.066, -7.72], [-6.75, 2.25, -6.324], [-11.251, -2.25, -6.324], [-6.75, -6.751, -6.324], [-6.75, -2.25, -6.324], [-2.25, -2.25, -6.324], [-4.5, 2.25, -4.631], [-9.0, -2.25, -4.631], [-4.5, -6.751, -4.631], [-4.5, -2.25, -4.631], [-9.0, 2.25, -4.631], [-9.0, -4.501, -2.94], [-9.0, 0.0, -2.94], [-4.5, -4.501, -2.94], [-4.5, 0.0, -2.94], [0.0, 0.0, -2.94], [-11.251, -4.501, -1.47], [-11.251, 0.0, -1.47], [-6.75, -4.501, -1.47], [-6.75, 0.0, -1.47], [-2.25, 0.0, -1.47], [-6.75, 2.25, 0.0], [-11.251, -2.25, 0.0], [-6.75, -6.751, 0.0], [-6.75, -2.25, 0.0], [-2.25, -2.25, 0.0], [-4.5, 2.25, 1.693], [-9.0, -2.25, 1.693], [-4.5, -6.751, 1.693], [-4.5, -2.25, 1.693], [-9.0, 2.25, 1.693], [-9.0, -4.501, 3.384], [-9.0, 0.0, 3.384], [-4.5, -4.501, 3.384], [-4.5, 0.0, 3.384], [0.0, 0.0, 3.384], [-11.251, -4.501, 4.854], [-11.251, 0.0, 4.854], [-6.75, -4.501, 4.854], [-6.75, 0.0, 4.854], [-2.25, 0.0, 4.854], [-6.75, 2.25, 6.324], [-11.251, -2.25, 6.324], [-6.75, -6.751, 6.324], [-6.75, -2.25, 6.324], [-2.25, -2.25, 6.324], [-4.488, 2.182, 8.042], [-8.993, -2.312, 8.059], [-4.495, -6.709, 7.996], [-4.494, -2.162, 8.059], [-9.013, 2.233, 7.984], [-13.396, -4.507, 9.628], [-4.383, -4.438, 9.68], [-9.087, -0.008, 9.693], [-4.51, 0.037, 9.897], [-8.954, -4.615, 9.783], [-6.882, 0.029, 11.171], [-11.247, -4.318, 11.078], [-2.09, -0.086, 11.324], [-2.243, -4.243, 11.316], [-6.567, -4.88, 11.178], [-6.889, -2.449, 12.058], [-11.999, -2.095, 12.577], [-2.191, -2.16, 13.199], [-6.178, -7.008, 13.165], [-7.925, 4.072, 13.521], [-9.07, -6.47, 13.495], [-9.2, -2.315, 13.842], [-7.474, 1.113, 13.71], [-5.03, -1.65, 14.052], [-8.203, -4.512, 15.521], [-10.6, 0.527, 15.602], [-5.295, -5.395, 15.624], [-2.131, -0.078, 15.634], [-11.558, -2.164, 15.864], [-5.024, 0.92, 15.987], [-8.818, 2.654, 16.144], [-7.99, -0.901, 16.253], [-3.947, -2.767, 16.608], [-10.67, -5.176, 17.102], [-6.766, -3.423, 17.92], [-10.414, 0.401, 18.438], [-9.479, -2.707, 18.509], [-2.526, -0.413, 18.576], [-7.219, 1.409, 18.621], [-4.742, -5.418, 18.599], [-5.694, -1.042, 18.603], [-7.939, -6.294, 18.594], [-12.933, -3.881, 18.696], [-11.55, -1.681, 20.789], [-8.163, -0.61, 20.938], [-9.438, 2.681, 20.654], [-10.486, -5.149, 20.482], [-7.089, -3.986, 20.842], [-3.781, -2.86, 20.404], [-4.706, 0.615, 20.977], [-5.91, -7.374, 21.087], [-4.771, -4.944, 22.812], [-10.552, 0.634, 22.842], [-2.545, -0.85, 22.852], [-12.551, -4.15, 22.818], [-9.402, -2.991, 22.815], [-5.831, -1.791, 22.829], [-7.079, 1.821, 22.88], [-8.338, -6.051, 22.877], [-11.654, -1.793, 24.831], [-8.312, -0.625, 24.748], [-9.241, 2.804, 25.116], [-10.355, -4.958, 25.19], [-7.047, -3.943, 24.901], [-3.716, -2.914, 25.019], [-4.774, 0.516, 24.767], [-5.936, -7.38, 24.707]]}}, {"contact_face": "(100)", "contact_strains_percent": [7.0, 7.0], "area_angstrom2": 81.0, "formula": "Cd32Er28Mg20Se20Te17", "electron_barrier_eV": -0.5, "hole_barrier_eV": 1.59, "interface_energy_J_per_m2": null, "rough_electron_barriers_at_the_semiconductors_upper_and_lower_faces_from_the_field_in_its_middle_eV": [-0.63, -0.37], "depth_of_the_deepest_atom_whose_bonding_differs_from_the_bulks_angstrom": 6.3, "k_mesh": [4, 4, 1], "largest_force_eV_per_angstrom": 0.079, "relaxation_settled": true, "thickest_mixed_layer_angstrom": 3.1, "contact_atoms": 48, "contact_atoms_over_3.6_angstrom_from_the_semiconductors": 25, "structure_from_the_learned_potential": {"lattice_angstrom": [[9.0, 0.0, 0.0], [0.0, 9.002, 0.0], [-0.531, 1.381, 43.669]], "species": ["Mg", "Mg", "Mg", "Mg", "Mg", "Er", "Er", "Er", "Er", "Er", "Se", "Se", "Se", "Se", "Te", "Cd", "Cd", "Cd", "Cd", "Er", "Te", "Te", "Te", "Te", "Cd", "Cd", "Cd", "Cd", "Se", "Se", "Se", "Se", "Cd", "Cd", "Cd", "Cd", "Te", "Te", "Te", "Te", "Cd", "Cd", "Cd", "Cd", "Se", "Se", "Se", "Se", "Cd", "Cd", "Cd", "Cd", "Te", "Te", "Te", "Te", "Cd", "Cd", "Cd", "Cd", "Se", "Se", "Se", "Se", "Cd", "Cd", "Cd", "Cd", "Te", "Te", "Te", "Te", "Cd", "Er", "Cd", "Er", "Cd", "Cd", "Se", "Se", "Se", "Se", "Er", "Er", "Er", "Er", "Er", "Mg", "Mg", "Mg", "Mg", "Mg", "Er", "Er", "Er", "Er", "Er", "Mg", "Mg", "Mg", "Mg", "Mg", "Er", "Er", "Er", "Er", "Er", "Mg", "Mg", "Mg", "Mg", "Mg", "Er", "Er", "Er", "Er", "Er"], "cartesian_positions_angstrom": [[4.093, 1.623, -17.99], [0.478, 8.851, -17.978], [5.843, 7.072, -17.95], [2.256, 5.31, -17.915], [7.64, 3.442, -17.878], [4.9, 4.379, -16.009], [8.577, 6.21, -15.943], [1.418, 2.568, -15.934], [6.74, 0.672, -15.862], [3.139, 8.036, -15.785], [4.139, 1.711, -15.315], [0.403, 8.858, -15.307], [5.841, 6.993, -15.191], [2.27, 5.278, -14.891], [7.634, 3.485, -14.777], [2.028, 1.479, -13.098], [6.741, 7.894, -12.591], [2.52, 7.877, -12.498], [6.798, 1.635, -12.488], [2.133, 4.348, -12.096], [0.099, 6.652, -11.218], [4.576, 6.49, -11.103], [4.339, 2.344, -11.07], [0.045, 2.384, -10.838], [4.451, 8.923, -9.412], [0.067, 8.949, -9.307], [4.531, 4.402, -9.136], [8.911, 4.635, -9.149], [6.743, 8.979, -7.938], [6.728, 4.513, -7.735], [2.278, -0.023, -7.848], [2.225, 4.516, -7.803], [6.75, 6.751, -6.324], [6.75, 2.25, -6.324], [2.25, 6.751, -6.324], [2.25, 2.25, -6.324], [0.0, 6.751, -4.631], [0.0, 2.25, -4.631], [4.5, 6.751, -4.631], [4.5, 2.25, -4.631], [0.0, 0.0, -2.94], [0.0, 4.501, -2.94], [4.5, 0.0, -2.94], [4.5, 4.501, -2.94], [6.75, 9.002, -1.47], [6.75, 4.501, -1.47], [2.25, 0.0, -1.47], [2.25, 4.501, -1.47], [6.75, 6.751, 0.0], [6.75, 2.25, 0.0], [2.25, 6.751, 0.0], [2.25, 2.25, 0.0], [0.0, 6.751, 1.693], [0.0, 2.25, 1.693], [4.5, 6.751, 1.693], [4.5, 2.25, 1.693], [0.0, 0.0, 3.384], [0.0, 4.501, 3.384], [4.5, 0.0, 3.384], [4.5, 4.501, 3.384], [6.75, 9.002, 4.854], [6.75, 4.501, 4.854], [2.25, 0.0, 4.854], [2.25, 4.501, 4.854], [6.75, 6.751, 6.324], [6.75, 2.25, 6.324], [2.25, 6.751, 6.324], [2.25, 2.25, 6.324], [-0.216, 6.25, 8.4], [-0.005, 1.78, 7.953], [4.549, 7.201, 8.137], [4.551, 2.79, 8.031], [1.061, -0.245, 9.674], [6.022, 4.919, 9.661], [3.732, 0.807, 9.989], [2.483, 5.95, 9.949], [0.968, 3.234, 10.128], [3.612, 3.298, 11.539], [7.192, 4.845, 12.264], [5.386, 8.389, 12.338], [8.884, 1.221, 12.304], [1.701, 6.618, 12.512], [2.62, 0.314, 12.895], [6.227, 2.098, 12.981], [8.015, 7.545, 13.103], [4.485, 5.782, 13.14], [0.828, 3.922, 13.17], [3.559, 2.995, 14.892], [5.319, 8.465, 15.06], [8.914, 1.189, 15.052], [7.154, 4.821, 15.072], [1.726, 6.675, 15.172], [4.438, 5.71, 16.796], [0.855, 3.902, 16.807], [6.231, 2.149, 16.76], [2.634, 0.373, 16.778], [7.994, 7.519, 16.804], [7.142, 4.82, 18.61], [3.553, 3.027, 18.592], [8.927, 1.225, 18.595], [5.314, 8.447, 18.591], [1.73, 6.653, 18.601], [4.429, 5.733, 20.388], [0.846, 3.935, 20.392], [6.237, 2.127, 20.379], [2.625, 0.344, 20.386], [8.013, 7.536, 20.395], [7.135, 4.827, 22.166], [3.541, 3.025, 22.182], [8.943, 1.236, 22.185], [5.318, 8.445, 22.175], [1.723, 6.655, 22.176], [4.419, 5.747, 23.969], [0.835, 3.969, 23.992], [6.247, 2.134, 23.966], [2.63, 0.328, 23.991], [8.009, 7.517, 23.985]]}, "structure_relaxed_in_r2scan": {"lattice_angstrom": [[9.0, 0.0, 0.0], [0.0, 9.002, 0.0], [-0.542, 1.397, 43.347]], "species": ["Mg", "Mg", "Mg", "Mg", "Mg", "Er", "Er", "Er", "Er", "Er", "Se", "Se", "Se", "Se", "Te", "Cd", "Cd", "Cd", "Cd", "Er", "Te", "Te", "Te", "Te", "Cd", "Cd", "Cd", "Cd", "Se", "Se", "Se", "Se", "Cd", "Cd", "Cd", "Cd", "Te", "Te", "Te", "Te", "Cd", "Cd", "Cd", "Cd", "Se", "Se", "Se", "Se", "Cd", "Cd", "Cd", "Cd", "Te", "Te", "Te", "Te", "Cd", "Cd", "Cd", "Cd", "Se", "Se", "Se", "Se", "Cd", "Cd", "Cd", "Cd", "Te", "Te", "Te", "Te", "Cd", "Er", "Cd", "Er", "Cd", "Cd", "Se", "Se", "Se", "Se", "Er", "Er", "Er", "Er", "Er", "Mg", "Mg", "Mg", "Mg", "Mg", "Er", "Er", "Er", "Er", "Er", "Mg", "Mg", "Mg", "Mg", "Mg", "Er", "Er", "Er", "Er", "Er", "Mg", "Mg", "Mg", "Mg", "Mg", "Er", "Er", "Er", "Er", "Er"], "cartesian_positions_angstrom": [[4.1, 1.631, -17.922], [0.46, 8.863, -17.914], [5.859, 7.074, -17.899], [2.256, 5.282, -17.857], [7.652, 3.417, -17.843], [4.914, 4.363, -15.987], [8.579, 6.206, -15.961], [1.427, 2.545, -15.936], [6.757, 0.677, -15.917], [3.156, 8.026, -15.866], [4.158, 1.684, -15.265], [0.406, 8.829, -15.252], [5.862, 6.994, -15.139], [2.305, 5.259, -14.83], [7.632, 3.473, -14.756], [2.036, 1.412, -13.158], [6.688, 7.942, -12.622], [2.563, 7.788, -12.637], [6.783, 1.667, -12.525], [2.088, 4.239, -12.133], [0.088, 6.655, -11.213], [4.586, 6.514, -11.028], [4.33, 2.348, -11.025], [0.03, 2.369, -10.795], [4.45, 8.912, -9.411], [0.072, 8.914, -9.324], [4.525, 4.41, -9.129], [8.907, 4.638, -9.172], [6.746, 8.981, -7.901], [6.733, 4.513, -7.706], [2.28, -0.019, -7.812], [2.218, 4.52, -7.77], [6.75, 6.751, -6.324], [6.75, 2.25, -6.324], [2.25, 6.751, -6.324], [2.25, 2.25, -6.324], [0.0, 6.751, -4.631], [0.0, 2.25, -4.631], [4.5, 6.751, -4.631], [4.5, 2.25, -4.631], [0.0, 0.0, -2.94], [0.0, 4.501, -2.94], [4.5, 0.0, -2.94], [4.5, 4.501, -2.94], [6.75, 9.002, -1.47], [6.75, 4.501, -1.47], [2.25, 0.0, -1.47], [2.25, 4.501, -1.47], [6.75, 6.751, 0.0], [6.75, 2.25, 0.0], [2.25, 6.751, 0.0], [2.25, 2.25, 0.0], [0.0, 6.751, 1.693], [0.0, 2.25, 1.693], [4.5, 6.751, 1.693], [4.5, 2.25, 1.693], [0.0, 0.0, 3.384], [0.0, 4.501, 3.384], [4.5, 0.0, 3.384], [4.5, 4.501, 3.384], [6.75, 9.002, 4.854], [6.75, 4.501, 4.854], [2.25, 0.0, 4.854], [2.25, 4.501, 4.854], [6.75, 6.751, 6.324], [6.75, 2.25, 6.324], [2.25, 6.751, 6.324], [2.25, 2.25, 6.324], [-0.238, 6.053, 8.336], [0.01, 1.78, 7.961], [4.55, 7.036, 8.157], [4.562, 2.64, 8.007], [1.245, -0.309, 9.481], [5.911, 4.773, 9.733], [3.728, 0.978, 10.219], [2.367, 5.908, 9.977], [0.926, 3.182, 10.246], [3.582, 3.344, 11.721], [7.131, 4.908, 12.291], [5.367, 8.42, 12.349], [8.869, 1.236, 12.322], [1.661, 6.69, 12.496], [2.602, 0.386, 13.059], [6.22, 2.136, 13.084], [7.974, 7.589, 13.188], [4.433, 5.836, 13.18], [0.775, 3.986, 13.226], [3.532, 3.062, 14.912], [5.284, 8.492, 15.088], [8.903, 1.241, 15.089], [7.118, 4.854, 15.107], [1.7, 6.709, 15.186], [4.417, 5.741, 16.762], [0.845, 3.93, 16.772], [6.209, 2.178, 16.73], [2.623, 0.423, 16.744], [7.963, 7.559, 16.769], [7.124, 4.842, 18.534], [3.541, 3.058, 18.525], [8.91, 1.249, 18.521], [5.296, 8.47, 18.521], [1.712, 6.679, 18.523], [4.419, 5.763, 20.281], [0.834, 3.945, 20.286], [6.236, 2.135, 20.277], [2.614, 0.365, 20.285], [7.999, 7.564, 20.288], [7.123, 4.847, 22.039], [3.531, 3.045, 22.062], [8.933, 1.246, 22.06], [5.313, 8.456, 22.052], [1.714, 6.666, 22.041], [4.412, 5.767, 23.805], [0.829, 3.981, 23.82], [6.241, 2.149, 23.795], [2.62, 0.333, 23.833], [8.016, 7.522, 23.825]]}}, {"contact_face": "(110)", "contact_strains_percent": [5.2, -3.9], "area_angstrom2": 101.3, "formula": "Cd40Er28Mg29Se28Te21", "electron_barrier_eV": -0.25, "hole_barrier_eV": 1.34, "interface_energy_J_per_m2": null, "depth_of_the_deepest_atom_whose_bonding_differs_from_the_bulks_angstrom": 4.7, "k_mesh": [4, 2, 1], "largest_force_eV_per_angstrom": 0.065, "relaxation_settled": true, "thickest_mixed_layer_angstrom": 6.0, "contact_atoms": 57, "contact_atoms_over_3.6_angstrom_from_the_semiconductors": 22, "structure_from_the_learned_potential": {"lattice_angstrom": [[4.5, 4.501, 0.0], [-13.501, 9.002, 0.0], [-3.415, 1.289, 41.561]], "species": ["Er", "Mg", "Mg", "Mg", "Mg", "Er", "Mg", "Er", "Er", "Er", "Se", "Se", "Cd", "Se", "Te", "Te", "Mg", "Cd", "Er", "Mg", "Se", "Te", "Mg", "Er", "Se", "Er", "Er", "Se", "Cd", "Cd", "Mg", "Mg", "Te", "Te", "Te", "Cd", "Cd", "Cd", "Cd", "Cd", "Cd", "Se", "Se", "Se", "Se", "Se", "Cd", "Cd", "Cd", "Cd", "Cd", "Te", "Te", "Te", "Te", "Te", "Cd", "Cd", "Cd", "Cd", "Cd", "Se", "Se", "Se", "Se", "Se", "Cd", "Cd", "Cd", "Cd", "Cd", "Te", "Te", "Te", "Te", "Te", "Cd", "Cd", "Cd", "Cd", "Cd", "Se", "Se", "Se", "Se", "Se", "Cd", "Cd", "Cd", "Cd", "Cd", "Te", "Te", "Te", "Te", "Te", "Cd", "Cd", "Cd", "Cd", "Cd", "Mg", "Er", "Se", "Se", "Mg", "Er", "Se", "Er", "Mg", "Er", "Se", "Se", "Se", "Mg", "Se", "Er", "Er", "Er", "Mg", "Mg", "Mg", "Er", "Mg", "Mg", "Er", "Er", "Mg", "Er", "Mg", "Er", "Mg", "Er", "Mg", "Er", "Mg", "Er", "Mg", "Er", "Mg", "Er", "Mg", "Er", "Mg", "Er", "Mg"], "cartesian_positions_angstrom": [[-2.693, 5.076, -18.333], [-5.739, 6.561, -18.33], [-12.545, 9.646, -18.242], [0.201, 3.732, -18.611], [-0.82, 7.782, -18.15], [-2.266, 1.631, -17.888], [-6.948, 11.114, -17.808], [-8.802, 8.477, -17.857], [-10.246, 11.796, -17.771], [-3.81, 9.371, -17.013], [-2.522, 6.882, -16.311], [-8.85, 10.792, -15.585], [0.627, 2.761, -16.049], [-9.832, 6.961, -15.689], [-6.399, 7.995, -15.966], [-3.501, 3.339, -15.648], [-11.133, 9.354, -15.559], [3.582, 4.934, -15.157], [-4.614, 6.055, -14.608], [-7.314, 11.144, -13.492], [0.181, 4.436, -13.911], [-2.851, 9.203, -13.945], [-1.117, 6.66, -13.993], [-8.261, 7.561, -13.269], [-10.765, 8.989, -12.953], [-1.98, 2.899, -12.993], [2.246, 2.772, -13.095], [-2.975, 5.556, -12.463], [-5.679, 9.152, -12.449], [-5.716, 6.603, -11.28], [-2.591, 7.929, -11.278], [-10.833, 8.034, -10.438], [0.129, 7.113, -10.962], [-8.946, 11.477, -10.976], [0.106, 2.3, -10.891], [-8.486, 5.954, -10.512], [-7.95, 8.797, -10.128], [-0.078, 4.723, -9.401], [-4.452, 5.037, -9.214], [4.361, 4.656, -9.036], [-4.458, 7.965, -9.034], [-11.208, 8.941, -7.966], [-6.745, 4.478, -7.766], [-6.628, 8.989, -7.841], [2.102, 4.517, -7.791], [-2.215, 4.529, -7.82], [-6.75, 11.252, -6.324], [-2.25, 6.751, -6.324], [-6.75, 6.751, -6.324], [-11.251, 11.252, -6.324], [-2.25, 2.25, -6.324], [-9.0, 6.751, -4.631], [0.0, 6.751, -4.631], [-4.5, 6.751, -4.631], [-9.0, 11.252, -4.631], [0.0, 2.25, -4.631], [-9.0, 9.002, -2.94], [-4.5, 4.501, -2.94], [-4.5, 9.002, -2.94], [0.0, 0.0, -2.94], [0.0, 4.501, -2.94], [-11.251, 9.002, -1.47], [-6.75, 4.501, -1.47], [-6.75, 9.002, -1.47], [2.25, 4.501, -1.47], [-2.25, 4.501, -1.47], [-6.75, 11.252, 0.0], [-2.25, 6.751, 0.0], [-6.75, 6.751, 0.0], [-11.251, 11.252, 0.0], [-2.25, 2.25, 0.0], [-9.0, 6.751, 1.693], [0.0, 6.751, 1.693], [-4.5, 6.751, 1.693], [-9.0, 11.252, 1.693], [0.0, 2.25, 1.693], [-9.0, 9.002, 3.384], [-4.5, 4.501, 3.384], [-4.5, 9.002, 3.384], [0.0, 0.0, 3.384], [0.0, 4.501, 3.384], [-11.251, 9.002, 4.854], [-6.75, 4.501, 4.854], [-6.75, 9.002, 4.854], [2.25, 4.501, 4.854], [-2.25, 4.501, 4.854], [-6.75, 11.252, 6.324], [-2.25, 6.751, 6.324], [-6.75, 6.751, 6.324], [-11.251, 11.252, 6.324], [-2.25, 2.25, 6.324], [-9.039, 6.878, 8.03], [0.122, 6.767, 8.256], [-4.456, 6.773, 8.038], [-8.992, 11.197, 8.042], [-0.088, 2.149, 8.099], [-5.315, 8.918, 9.695], [-13.167, 8.94, 9.882], [-0.489, 4.433, 9.829], [-3.613, 4.771, 9.845], [-9.471, 9.074, 9.995], [-6.882, 11.304, 10.264], [-2.303, 2.028, 10.781], [2.124, 3.723, 11.051], [-6.759, 6.202, 11.062], [-7.911, 9.416, 12.462], [-11.551, 9.971, 12.388], [-3.447, 7.408, 12.255], [-4.509, 10.066, 12.495], [-2.054, 5.103, 12.421], [-5.375, 4.206, 12.474], [0.364, 6.245, 12.964], [-0.622, 2.22, 13.165], [-8.926, 11.711, 13.399], [-6.079, 7.22, 13.329], [-9.896, 8.015, 13.736], [2.352, 4.352, 13.897], [-3.386, 7.303, 15.093], [-2.735, 3.328, 15.108], [-7.434, 12.368, 15.617], [-6.238, 9.043, 15.57], [0.598, 1.972, 15.551], [-9.711, 10.149, 15.642], [-0.55, 5.627, 15.411], [-5.635, 5.093, 15.6], [-8.47, 6.739, 15.806], [-12.159, 9.608, 18.475], [-9.099, 8.45, 18.419], [0.312, 4.061, 18.054], [-9.985, 11.982, 18.157], [-0.591, 7.516, 18.013], [-1.785, 1.596, 17.634], [-5.983, 6.951, 18.37], [-3.002, 5.451, 17.769], [-6.812, 10.586, 18.314], [-3.563, 8.974, 17.947], [3.173, 4.768, 20.828], [-7.097, 12.225, 21.276], [-2.324, 3.567, 20.304], [0.807, 2.65, 21.034], [-3.411, 7.226, 20.719], [-0.166, 5.884, 20.923], [-8.581, 6.238, 20.665], [-5.401, 4.659, 20.712], [-9.617, 10.306, 21.041], [-6.651, 8.861, 21.2]]}, "structure_relaxed_in_r2scan": {"lattice_angstrom": [[4.5, 4.501, 0.0], [-13.501, 9.002, 0.0], [-3.364, 1.321, 41.407]], "species": ["Er", "Mg", "Mg", "Mg", "Mg", "Er", "Mg", "Er", "Er", "Er", "Se", "Se", "Cd", "Se", "Te", "Te", "Mg", "Cd", "Er", "Mg", "Se", "Te", "Mg", "Er", "Se", "Er", "Er", "Se", "Cd", "Cd", "Mg", "Mg", "Te", "Te", "Te", "Cd", "Cd", "Cd", "Cd", "Cd", "Cd", "Se", "Se", "Se", "Se", "Se", "Cd", "Cd", "Cd", "Cd", "Cd", "Te", "Te", "Te", "Te", "Te", "Cd", "Cd", "Cd", "Cd", "Cd", "Se", "Se", "Se", "Se", "Se", "Cd", "Cd", "Cd", "Cd", "Cd", "Te", "Te", "Te", "Te", "Te", "Cd", "Cd", "Cd", "Cd", "Cd", "Se", "Se", "Se", "Se", "Se", "Cd", "Cd", "Cd", "Cd", "Cd", "Te", "Te", "Te", "Te", "Te", "Cd", "Cd", "Cd", "Cd", "Cd", "Mg", "Er", "Se", "Se", "Mg", "Er", "Se", "Er", "Mg", "Er", "Se", "Se", "Se", "Mg", "Se", "Er", "Er", "Er", "Mg", "Mg", "Mg", "Er", "Mg", "Mg", "Er", "Er", "Mg", "Er", "Mg", "Er", "Mg", "Er", "Mg", "Er", "Mg", "Er", "Mg", "Er", "Mg", "Er", "Mg", "Er", "Mg", "Er", "Mg"], "cartesian_positions_angstrom": [[-2.726, 5.081, -18.369], [-5.731, 6.554, -18.222], [-12.608, 9.671, -18.157], [0.181, 3.77, -18.474], [-0.83, 7.752, -18.048], [-2.248, 1.622, -17.93], [-6.945, 11.146, -17.642], [-8.795, 8.479, -17.835], [-10.243, 11.754, -17.78], [-3.808, 9.395, -16.985], [-2.638, 6.866, -16.359], [-8.842, 10.983, -15.512], [0.728, 2.705, -15.967], [-9.739, 7.005, -15.611], [-6.373, 8.09, -15.9], [-3.457, 3.252, -15.648], [-11.063, 9.359, -15.483], [3.461, 4.943, -15.107], [-4.672, 5.939, -14.723], [-7.35, 11.181, -13.363], [0.104, 4.334, -13.886], [-2.846, 9.216, -13.974], [-1.167, 6.574, -14.134], [-8.191, 7.522, -13.175], [-10.699, 8.985, -12.882], [-2.043, 2.852, -12.931], [2.212, 2.748, -13.046], [-3.048, 5.516, -12.567], [-5.663, 9.218, -12.324], [-5.664, 6.563, -11.322], [-2.646, 7.87, -11.358], [-10.796, 7.993, -10.391], [0.084, 7.097, -10.923], [-9.015, 11.561, -10.934], [0.082, 2.332, -10.853], [-8.4, 6.025, -10.464], [-7.914, 8.864, -10.235], [-0.094, 4.736, -9.37], [-4.469, 5.049, -9.184], [4.351, 4.697, -9.012], [-4.445, 7.997, -9.078], [-11.229, 8.951, -7.928], [-6.745, 4.487, -7.736], [-6.64, 8.993, -7.848], [2.088, 4.52, -7.753], [-2.221, 4.518, -7.782], [-6.75, 11.252, -6.324], [-2.25, 6.751, -6.324], [-6.75, 6.751, -6.324], [-11.251, 11.252, -6.324], [-2.25, 2.25, -6.324], [-9.0, 6.751, -4.631], [0.0, 6.751, -4.631], [-4.5, 6.751, -4.631], [-9.0, 11.252, -4.631], [0.0, 2.25, -4.631], [-9.0, 9.002, -2.94], [-4.5, 4.501, -2.94], [-4.5, 9.002, -2.94], [0.0, 0.0, -2.94], [0.0, 4.501, -2.94], [-11.251, 9.002, -1.47], [-6.75, 4.501, -1.47], [-6.75, 9.002, -1.47], [2.25, 4.501, -1.47], [-2.25, 4.501, -1.47], [-6.75, 11.252, 0.0], [-2.25, 6.751, 0.0], [-6.75, 6.751, 0.0], [-11.251, 11.252, 0.0], [-2.25, 2.25, 0.0], [-9.0, 6.751, 1.693], [0.0, 6.751, 1.693], [-4.5, 6.751, 1.693], [-9.0, 11.252, 1.693], [0.0, 2.25, 1.693], [-9.0, 9.002, 3.384], [-4.5, 4.501, 3.384], [-4.5, 9.002, 3.384], [0.0, 0.0, 3.384], [0.0, 4.501, 3.384], [-11.251, 9.002, 4.854], [-6.75, 4.501, 4.854], [-6.75, 9.002, 4.854], [2.25, 4.501, 4.854], [-2.25, 4.501, 4.854], [-6.75, 11.252, 6.324], [-2.25, 6.751, 6.324], [-6.75, 6.751, 6.324], [-11.251, 11.252, 6.324], [-2.25, 2.25, 6.324], [-9.029, 6.936, 7.993], [0.12, 6.736, 8.205], [-4.452, 6.737, 8.03], [-8.981, 11.259, 8.036], [-0.06, 2.167, 8.05], [-4.993, 8.976, 9.698], [-13.172, 8.977, 9.969], [-0.596, 4.41, 9.848], [-3.905, 4.676, 9.932], [-9.416, 9.127, 10.024], [-6.808, 11.247, 10.191], [-2.401, 2.033, 10.805], [2.087, 3.725, 11.054], [-6.83, 6.225, 11.127], [-7.927, 9.558, 12.531], [-11.485, 10.026, 12.364], [-3.471, 7.414, 12.352], [-4.564, 10.041, 12.528], [-2.13, 5.066, 12.37], [-5.445, 4.248, 12.562], [0.286, 6.268, 12.95], [-0.676, 2.101, 13.119], [-9.085, 11.742, 13.528], [-6.149, 7.259, 13.348], [-9.872, 8.028, 13.742], [2.196, 4.382, 13.858], [-3.454, 7.199, 15.128], [-2.768, 3.338, 15.123], [-7.446, 12.321, 15.623], [-6.269, 9.043, 15.622], [0.54, 1.971, 15.533], [-9.761, 10.12, 15.716], [-0.587, 5.635, 15.378], [-5.738, 5.078, 15.644], [-8.54, 6.752, 15.834], [-12.135, 9.586, 18.445], [-9.068, 8.442, 18.464], [0.324, 4.072, 17.979], [-9.989, 11.963, 18.237], [-0.599, 7.524, 17.959], [-1.786, 1.645, 17.705], [-5.988, 6.955, 18.387], [-2.993, 5.427, 17.795], [-6.815, 10.613, 18.276], [-3.594, 8.981, 17.936], [3.253, 4.811, 20.881], [-7.076, 12.227, 21.2], [-2.273, 3.619, 20.271], [0.871, 2.674, 20.886], [-3.362, 7.266, 20.689], [-0.081, 5.891, 20.781], [-8.593, 6.171, 20.618], [-5.349, 4.678, 20.599], [-9.613, 10.319, 21.042], [-6.683, 8.841, 21.067]]}}], "notes_on_the_results": {"why_null": "Values of interface_energy_J_per_m2 and interface_energy_with_no_reservoir_J_per_m2 that aren't known to be sound are left out.", "notes": ["in cells 1, 2 and 3 the two interfaces together are rich in the semiconductor's anions, as the search could choose among a face's endings and add atoms; a real contact with fewer to draw on could have another barrier", "at electron barriers under 0.14 eV the Fermi level is inside r²SCAN's own conduction band, whose electrons may hold the barrier up", "in all of its cells the two crystals have mixed, so the interface isn't abrupt: the barrier there is that of the mixed layer found, and not of the contact's own crystal and face, and the interface energy includes the heat of that reaction, as far as this thin cell and short search let it go", "the search could add or remove atoms at the chemical potentials given, as if from a reservoir", "along (001) this ordered alloy is a stack of pure planes, and the search tried only three of each face's four endings, so which parent compound's layer meets the contact, and a surplus of up to a plane, may come from that limit or from only a slight preference"]}, "run_times": ["structure search with the learned potential PET-MAD, 3 runs (117 to 155 atoms): 691 to 790 s each on 16 vCPUs (AMD EPYC).", "r²SCAN relaxation of a contact's cell in our DFT code, 2 runs (146 to 155 atoms): 382 to 469 s each on 32 vCPUs (Intel Xeon).", "r²SCAN single point of a contact's cell in our DFT code (155 atoms): 219 s on 60 vCPUs (AMD EPYC).", "r²SCAN single point of the bulk semiconductor in our DFT code (4 atoms): 5 s on 16 vCPUs (AMD EPYC).", "r²SCAN single points of the bulk references in our DFT code, 3 runs (2 to 4 atoms): 4 to 18 s each on 8 vCPUs (AMD EPYC, Intel Xeon).", "r²SCAN single points of the bulk references in our DFT code, 4 runs (2 to 3 atoms): 5 to 6 s each on 16 vCPUs (AMD EPYC, Intel Xeon).", "r²SCAN relaxation of a contact's cell in our DFT code (117 atoms): 365 s on 16 vCPUs (Intel Xeon).", "r²SCAN single point of a contact's cell in our DFT code, 2 runs (117 to 146 atoms): 110 to 178 s each on 32 vCPUs (AMD EPYC, Intel Xeon)."]}